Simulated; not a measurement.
{"formula": "Ni2MnIn", "space_group": "Fm-3m", "property": "relaxed structure and ground state", "method": {"name": "PBEsol", "program": "VASP 6.6.1", "in_general": "The crystal is relaxed with density functional theory in VASP, a plane-wave PAW code, using PBEsol, a GGA functional, with spin. DFT starts from a learned potential's guess (PET-MAD or PET-OMat) where that lies near the starting structure, and from the starting structure too where the guess goes far. A few collinear magnetic orders are tried wherever a moment survives, and the relaxation keeps the starting symmetry unless such an order lowers it. All this is at 0 K, for perfectly ordered crystals, without zero-point energy, spin–orbit coupling, a Hubbard U or long-range dispersion forces. VASP gives the energies, forces and stresses, and our own optimiser moves the atoms and the cell, with the stress corrected for the finite cutoff."}, "values": {"volume_Å3_per_atom": 13.22, "density_g_per_cm3": 9.01, "formation_energy_eV_per_atom": -0.053, "band_gap_eV": 0.0, "magnetic_order": "ferromagnetic", "net_spin_moment_μB_per_formula_unit": 4.17, "largest_atomic_spin_moment_μB": 3.41}, "structure": {"cell": {"a": 5.959}, "sites": [["Ni", "8c", 0.25, 0.25, 0.25], ["Mn", "4a", 0, 0, 0], ["In", "4b", 0.5, 0.5, 0.5]], "relaxed_in": "PBEsol", "starting_structure": "a measured one from the Crystallography Open Database", "before_relaxation": {"space_group": "Fm-3m", "cell": {"a": 6.075}, "sites": [["Ni", "8c", 0.25, 0.25, 0.25], ["Mn", "4a", 0, 0, 0], ["In", "4b", 0.5, 0.5, 0.5]]}}, "measured": ["Measured at an unlisted temperature: a = 6.075 Å (Buschow et al., Journal of Magnetism and Magnetic Materials 38, 1, 1983; COD 1537968). The relaxed volume is 5.6% smaller."], "notes_on_the_results": {"notes": ["Relaxed Ni₂MnIn: space group Fm-3m, 4 atoms in the primitive cell, 13.22 Å³ per atom, 9.01 g/cm³", "Neighbours: Ni has 4 Mn at 2.58 Å, 4 In at 2.58 Å and 6 Ni at 2.98 Å. Mn has 8 Ni at 2.58 Å and 6 In at 2.98 Å. In has 8 Ni at 2.58 Å and 6 Mn at 2.98 Å.", "Formation energy: −0.053 eV per atom, from ferromagnetic fcc Ni (space group Fm-3m), α-Mn (space group I-43m, taken as ferrimagnetic, unlike the real metal) and tetragonal In (space group I4/mmm).", "Magnetism: ferromagnetic, with a net moment of 4.17 μB per formula unit (μ₀M = 0.918 T). The moments within atomic spheres, whose radii are about 0.4 of each atom's shortest bond and so grow with it, are Ni 0.35, Mn 3.41 μB.", "This is the lowest state found from six collinear starts. On the structure relaxed from parallel spins, rougher runs with fewer k-points give the states these energies in meV per Mn, by the share of Mn–Mn pairs that are opposed: parallel, 0; 1/4 at 4.21 Å and half at 5.96 Å, +46; 2/3 at 4.21 Å and 1/3 at 5.96 Å, +54; half at 4.21 Å and all at 5.96 Å, +56. With each relaxed and with the full k-points, the best other state of short period lies 58 meV per Mn higher. An order that turns over less often, as with two layers up and two down, or unevenly, as with one spin in four, lies closer to parallel spins, at +46 meV per Mn in the rougher runs, but isn't counted as the best other state. The list leaves out further states, from +65 up.", "Band gap (PBEsol): none, so it is a metal. The density of states at the Fermi level, averaged over about 0.1 eV, is 0.66 per eV per atom. Its spin polarisation is 31%, in favour of the minority spin."]}, "run_times": {"this_calculation": ["VASP, PBEsol single point, 7 runs (spin-polarised): from 18 s (4 atoms, 432 k-points, light settings) to 2.5 min (8 atoms, 500 k-points) on 16 vCPUs, summing to 6.2 min.", "VASP, PBEsol single point, 2 runs (16 atoms, 128 k-points, spin-polarised, light settings): 2.1 to 2.8 min each on 32 vCPUs (Intel Xeon).", "The learned potential PET-OMat, finite-difference Hessian to precondition DFT's relaxation, 3 runs: from 8 s (4 atoms) to 9 s (8 atoms) on 4 vCPUs (Intel Xeon), summing to 26 s.", "VASP, PBEsol relaxation, 3 runs (spin-polarised, 3 steps): from 87 s (4 atoms, 7×7×7 k-mesh) to 5.8 min (8 atoms, 500 k-points) on 16 vCPUs (Intel Xeon), summing to 9.9 min.", "VASP, PBEsol single point with band energies (4 atoms, 13×13×13 k-mesh, bands at 83 k-points, spin-polarised): 67 s on 16 vCPUs (Intel Xeon).", "Together these used 7.2 vCPU-hours."]}}